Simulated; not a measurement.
{"formula": "ScAu8Ga2", "space_group": "P-1", "property": "relaxed structure and formation energy", "method": {"name": "r²SCAN", "program": "dft", "known_error": "On alloys and other crystals with few anions or none in our tests, it missed measured formation enthalpies by 0.05 eV per atom and volumes by 1.5% on average. Its competing phases and elements may have used any of our builds. Put on one zero, their energies agreed within 0.13 meV per atom in nine of ten, but about one magnetic run in fifty ended in another state."}, "notes": ["A learned potential took the relaxation's first steps, and DFT finished it. No distortion of lower symmetry was looked for, except any that an order of spins or orbitals brings, so the crystal may be unstable against one.", "The values with spin–orbit coupling rest on a further run, with no atom moved. All the others leave it out.", "The hull is built from a list of measured and predicted phases of these elements, in the same method. Most of those were relaxed by a learned potential and then loosely by DFT, which in a few left the potential's cell as it was.", "In our tests the cohesive energies of 22 transition metals missed by 0.4 eV per atom on average, and a compound carries its elements' errors in proportion.", "The states at the Fermi level are averaged over about 0.1 eV.", "A label such as Au1 counts that element's sites, in the structure's order.", "The formation energy is relative to hcp Sc (ferromagnetic in r²SCAN, unlike the real metal; the moments lower that metal by about 40 meV per Sc atom), fcc Au and α-Ga.", "Our list of phases has no other structure of this formula, so none was compared."], "structure": {"cell": {"a": 5.076, "b": 5.149, "c": 7.64, "alpha": 78.46, "beta": 83.46, "gamma": 78.9}, "sites": [["Sc", "1a", 0, 0, 0], ["Au", "2i", 0.0716, 0.4298, 0.1889], ["Au", "2i", 0.1545, 0.8552, 0.3688], ["Au", "2i", 0.3966, 0.8315, 0.7046], ["Au", "2i", 0.4616, 0.2742, 0.9191], ["Ga", "2i", 0.2903, 0.3592, 0.5793]], "relaxed_in": "r²SCAN", "before_relaxation": {"source": "a calculated one from the Alexandria database", "space_group": "P-1", "cell": {"a": 5.132, "b": 5.141, "c": 7.763, "alpha": 79.99, "beta": 85.7, "gamma": 78.57}, "sites": [["Sc", "1a", 0, 0, 0], ["Au", "2i", 0.0734, 0.4342, 0.1894], ["Au", "2i", 0.1664, 0.8626, 0.3676], ["Au", "2i", 0.3859, 0.8309, 0.7132], ["Au", "2i", 0.4562, 0.2745, 0.9168], ["Ga", "2i", 0.2817, 0.3553, 0.5655]]}}, "values": {"formation_energy_eV_per_atom": -0.292, "energy_above_hull_meV_per_atom": 58, "cohesive_energy_eV_per_atom": 3.66, "band_gap_eV": 0.0, "states_at_fermi_level_per_eV_per_atom": 0.29, "unenhanced_sommerfeld_coefficient_mJ_per_K2_per_mol_of_atoms": 0.68, "density_g_per_cm3": 15.27, "volume_Å3_per_atom": 17.4, "magnetic_order": "none", "formation_energy_with_spin_orbit_eV_per_atom": -0.301, "band_gap_with_spin_orbit_eV": 0.0, "states_at_fermi_level_with_spin_orbit_per_eV_per_atom": 0.29, "dimensions_of_bonding": 3, "is_polar": false, "nearest_neighbours_Å": {"Au–Ga": 2.64, "Sc–Au": 2.9}, "neighbours": {"Sc": "12 Au at 2.90 to 3.00 Å [cuboctahedron]", "Au1": "2 Ga at 2.64 and 3.23 Å, 8 Au at 2.82 to 3.01 Å and 2 Sc at 2.97 Å", "Au2": "3 Ga (1 at 2.66, 1 at 2.74 and 1 at 2.86 Å), 7 Au at 2.86 to 3.00 Å and 1 Sc at 2.92 Å", "Au3": "3 Ga (1 at 2.66, 1 at 2.77 and 1 at 2.95 Å), 8 Au at 2.90 to 3.15 Å and 1 Sc at 3.00 Å", "Au4": "1 Ga at 2.76 Å, 9 Au at 2.82 to 3.15 Å and 2 Sc at 2.90 and 2.91 Å [cuboctahedron]", "Ga": "9 Au at 2.64 to 3.23 Å and 1 Ga at 2.83 Å"}, "shortest_distances_of_other_pairs_Å": {"Sc–Ga": 3.68}, "lowest_mixture_of_other_formulas": [{"formula": "Au3Ga2", "space_group": "Pnma", "share_of_atoms": 0.455, "formation_energy_eV_per_atom": -0.187, "structure_is_from": "Alexandria"}, {"formula": "ScAu4", "space_group": "I4/m", "share_of_atoms": 0.455, "formation_energy_eV_per_atom": -0.582, "structure_is_from": "the Materials Project"}, {"formula": "Au", "share_of_atoms": 0.091}], "energy_above_that_mixture_meV_per_atom": 58}, "notes_on_the_results": {"notes": ["No lower state came from starting with parallel or opposed spins."]}, "run_times": {"relaxation_and_ground_state": ["The learned potential PET-MAD, first guess at the structure, which DFT may not use (11 atoms): 10 s on 4 vCPUs (AMD EPYC).", "r²SCAN single point (11 atoms, 60 k-points, spin-polarised): 32 s on 4 vCPUs (Intel Xeon).", "r²SCAN single point, 13 runs: from 6 s (11 atoms, 168 k-points, light settings) to 74 s (22 atoms, 96 k-points, spin-polarised, light settings) on 16 vCPUs, summing to 5.3 min.", "r²SCAN relaxation, 2 runs (11 atoms, 7 steps): 24 s (224 k-points) and 41 s (500 k-points) on 16 vCPUs (AMD EPYC).", "r²SCAN single point with band energies (11 atoms, 256 k-points, bands at 621 k-points): 63 s on 16 vCPUs (Intel Xeon).", "r²SCAN single point with density of states (11 atoms, 108 k-points, 864-point k-mesh for the density of states): 20 s on 16 vCPUs (Intel Xeon).", "r²SCAN+SOC single point with density of states (11 atoms, 108 k-points, 864-point k-mesh for the density of states): 1.8 min on 16 vCPUs (Intel Xeon).", "Together these used 2.6 vCPU-hours."]}}